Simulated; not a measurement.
{"formula": "Mg2AuZn", "space_group": "Cmcm", "property": "relaxed structure and formation energy", "method": {"name": "r²SCAN", "program": "our DFT code", "known_error": "On alloys and other crystals with few anions or none in our tests, it missed measured formation enthalpies by 0.05 eV per atom and volumes by 1.5% on average. Its competing phases and elements may have used one too. Put on one zero, their energies agreed within 0.13 meV per atom in nine of ten, but about one magnetic run in fifty ended in another state."}, "notes": ["A learned potential took the relaxation's first steps, and DFT finished it. No distortion of lower symmetry was looked for, except any that an order of spins or orbitals brings, so the crystal may be unstable against one.", "The values with spin–orbit coupling rest on a further run, with no atom moved. All the others leave it out. In our tests on six compounds, our DFT code and VASP differed by 0.01 eV per atom on average in the coupling's effect on the formation energy.", "The hull is built from a list of measured and predicted phases of these elements, in the same method. Most of those were relaxed by a learned potential and then loosely by DFT, which in a few left the potential's cell as it was.", "In our tests the cohesive energies of 22 transition metals missed by 0.4 eV per atom on average, and a compound carries its elements' errors in proportion.", "The states at the Fermi level are averaged over about 0.1 eV.", "The formation energy is relative to hcp Mg, fcc Au and hcp Zn."], "caution": "Some of these results are doubtful; see the notes after them.", "values": {"formation_energy_eV_per_atom": -0.404, "energy_above_hull_meV_per_atom": 5, "cohesive_energy_eV_per_atom": 2.48, "band_gap_eV": 0.0, "states_at_fermi_level_per_eV_per_atom": 0.24, "unenhanced_sommerfeld_coefficient_mJ_per_K2_per_mol_of_atoms": 0.56, "density_g_per_cm3": 7.21, "volume_Å3_per_atom": 17.9, "magnetic_order": "none", "formation_energy_with_spin_orbit_eV_per_atom": -0.419, "band_gap_with_spin_orbit_eV": 0.0, "states_at_fermi_level_with_spin_orbit_per_eV_per_atom": 0.24, "dimensions_of_bonding": 3, "is_polar": false, "nearest_neighbours_Å": {"Zn–Zn": 2.5, "Au–Zn": 2.6, "Mg–Au": 2.72}, "neighbours": {"Mg": "4 Au (1 at 2.72, 1 at 2.87 and 2 at 2.93 Å), 5 Mg (2 at 3.03, 1 at 3.04 and 2 at 3.29 Å) and 4 Zn (2 at 3.08 and 2 at 3.10 Å)", "Au": "2 Zn at 2.60 Å and 8 Mg (2 at 2.72, 2 at 2.87 and 4 at 2.93 Å)", "Zn": "2 Zn at 2.50 Å, 2 Au at 2.60 Å and 8 Mg (4 at 3.08 and 4 at 3.10 Å) [icosahedron]"}, "shortest_distances_of_other_pairs_Å": {"Au–Au": 3.45}, "lowest_mixture_of_other_formulas": [{"formula": "Mg5Au3", "space_group": "I4/mcm", "share_of_atoms": 0.571, "formation_energy_eV_per_atom": -0.542, "structure_is_from": "Alexandria"}, {"formula": "MgZn2", "space_group": "P6_3/mmc", "share_of_atoms": 0.214, "formation_energy_eV_per_atom": -0.165, "structure_is_from": "the Materials Project"}, {"formula": "Mg2AuZn3", "space_group": "R-3m", "share_of_atoms": 0.214, "formation_energy_eV_per_atom": -0.299, "structure_is_by_analogy": true}], "energy_above_that_mixture_meV_per_atom": 5}, "structure": {"cell": {"a": 8.246, "b": 6.938, "c": 5.006}, "sites": [["Mg", "8g", 0.1846, 0.3457, 0.25], ["Au", "4c", 0, 0.6711, 0.25], ["Zn", "4a", 0, 0, 0]], "relaxed_in": "r²SCAN", "before_relaxation": {"source": "a guess, made by putting other elements into another crystal's structure, and relaxing or resizing it with learned potentials", "space_group": "Cmcm", "cell": {"a": 8.138, "b": 6.959, "c": 5.022}, "sites": [["Mg", "8g", 0.1861, 0.3455, 0.25], ["Au", "4c", 0, 0.6707, 0.25], ["Zn", "4a", 0, 0, 0]]}}, "notes_on_the_results": {"notes": ["Learned potentials relaxed some other structures of this formula and put them higher, and DFT didn't calculate them, so one may still be lower. The nearest is in space group P2_1/m, and is estimated to lie about 30 meV per atom higher.", "The relaxed crystal is itself among the listed phases, one built by analogy with a form of Mg₂CuZn.", "No lower state came from starting with parallel spins."]}, "run_times": {"relaxation_and_ground_state": ["The learned potential PET-MAD, first guess at the structure, which DFT may not use (8 atoms): 12 s on 4 vCPUs (Intel Xeon).", "Our DFT code, r²SCAN single point, 5 runs (8 atoms): from 7 s (240 k-points, light settings) to 23 s (588 k-points) on 4 vCPUs (AMD EPYC), summing to 73 s.", "Our DFT code, r²SCAN relaxation, 2 runs (8 atoms): 11 s (288 k-points, 5 steps) and 13 s (588 k-points, 4 steps) on 16 vCPUs (AMD EPYC).", "Our DFT code, r²SCAN single point with band energies (8 atoms, 288 k-points, bands at 250 k-points): 10 s on 16 vCPUs (AMD EPYC).", "Our DFT code, r²SCAN single point with density of states (8 atoms, 216 k-points, 1,728-point k-mesh for the density of states): 9 s on 16 vCPUs (AMD EPYC).", "Our DFT code, r²SCAN+SOC single point with density of states (8 atoms, 216 k-points, 1,728-point k-mesh for the density of states): 30 s on 16 vCPUs (AMD EPYC).", "Together these used 25 vCPU-minutes."]}}